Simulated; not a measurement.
{"formula": "La2NiAu3Ge4", "space_group": "P-4m2", "property": "optical response and colour of a metal", "method": {"name": "r²SCAN", "program": "dft", "known_error": "In our tests on 21 metals, its reflectance near 633 nm missed the measured one by 4 percentage points in the median, but by 19 to 28 in copper, TiN and AuAl₂, and in an earlier test by 38 in VN."}, "notes": ["The spectrum is that of independent particles, without local fields or spin–orbit coupling. The free electrons' damping isn't calculated, but taken as 0.1 eV. The transitions between bands are smeared by 0.1 eV, and their lifetimes, which would smooth peaks and dips, are left out.", "A reflectance is a flat surface's at normal incidence, and the colour is that of its mirror reflection in daylight. They and ε are means over polarisations. The film is free-standing and has that mean ε, and the sunlight is AM1.5G. The sphere is far smaller than the wavelength, and a value for a range is a mean over photon energy.", "r²SCAN puts the filled d bands of Au too high, so any transitions from them begin too low, in a true metal by some tenths of an eV. r²SCAN misplaces the f levels of La, so the transitions from or to them are unreliable.", "The lowest plasmon is taken as the first energy at which ε₁ rises through zero with an ε₂ under 2, or under 5 if that zero is sharp. The strongest peak of energy loss can lie far higher. Over 8 eV ε₁ often grazes zero, so the plasmon can be many eV wide, and another zero could have counted. Its energy hasn't been tested against measurement."], "structure": {"cell": {"a": 4.38, "c": 10.525}, "sites": [["La", "2g", 0, 0.5, 0.2385], ["Ni", "1a", 0, 0, 0], ["Au", "1b", 0.5, 0.5, 0], ["Au", "2g", 0, 0.5, 0.6375], ["Ge", "1c", 0.5, 0.5, 0.5], ["Ge", "1d", 0, 0, 0.5], ["Ge", "2g", 0, 0.5, 0.8789]], "relaxed_in": "r²SCAN", "starting_structure": "a calculated one from the Alexandria database"}, "values": {"unscreened_plasma_energy_of_free_electrons_eV": 4.26, "least_unscreened_plasma_energy_over_polarisations_eV": 3.46, "polarisation_of_plasmon_and_onset": "across c", "lowest_plasmon_eV": 13.29, "interband_onset_eV": null, "reflectance_percent": {"450 nm": 47, "550 nm": 53, "633 nm": 55, "650 nm": 55}, "permittivity_at_633_nm": {"ε1": -1.1, "ε2": 19}, "interband_ε2": {"0.5 eV": 61, "0.75 eV": 35, "1 eV": 21, "1.25 eV": 20, "1.5 eV": 22, "2 eV": 19, "3 eV": 12, "5 eV": 8.5}, "plasmonic_quality_−ε1/ε2_at_633_nm": 0.06, "colour_CIELAB": {"L*": 78, "a*": 0, "b*": 6, "C*": 6}, "sunlight_absorbed_by_an_opaque_piece_percent": 42, "daylight_through_a_10_nm_film_percent": 27, "width_of_hyperbolic_range_eV": 0.0, "absorption_of_a_small_sphere_in_water_um2_per_um3": {"400 to 700 nm": 18, "700 to 1350 nm": 6.4}, "mean_interband_ε2_from_800_to_2500_nm": 29}, "ground_state": {"method": "r²SCAN", "program": "dft", "energy_above_hull_meV_per_atom": 63, "magnetic_order": "none"}, "notes_on_the_results": {"notes": ["The free electrons' plasma energy is 4.26 eV (4.6 across c and 3.5 along c). The plasmon is given for light polarised across c, where the crystal conducts best. That polarisation's ε₁ first rises through zero at 4.15 eV, but with an ε₂ of 9.0 that is too damped to count as a plasmon. The lowest zero that is sharp, or has little loss, is the plasmon at 13.29 eV.", "For light polarised across c, the ε₂ of the transitions between bands is already over 1 at 0.3 eV, the lowest energy that is looked at, so no onset is given. A clear window, in which it stays under 1 just above the plasmon, is looked for only where the plasmon lies under 5 eV.", "At 633 nm, by axis, ε is −4.0 + 19i across c and 4.6 + 20i along c. Depending on the polarisation, it reflects 57% across c and 51% along c, a contrast of 6 points.", "The absorption of a small sphere of it in water has no strong, clear peak between 0.5 and 5 eV, but rises to 58 μm² per μm³ by 5 eV. The sphere's plasmon needs ε₁ near −3.5 and a small ε₂.", "From 1.29 eV to 4.14 eV, ε₁ is negative for one polarisation and positive for another, and that is the widest of several such stretches. But to count as hyperbolic it has to be larger in size than ε₂ in both, and no such range is 0.05 eV wide. Within that stretch it comes nearest at 1.52 eV, where ε is −9.5 + 24i across c and 6.8 + 16i along c."]}, "run_times": {"this_property": ["r²SCAN single point with independent-particle optics (10 atoms, 294 k-points, 147-point k-mesh for the optics, 166 bands, k·p interpolation between the k-points): 2.4 min on 4 vCPUs (AMD EPYC)."]}}